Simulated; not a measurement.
{"formula": "Na2CeBr6", "space_group": "R-3", "property": "relaxed structure and formation energy", "method": {"name": "r²SCAN+rVV10", "program": "dft", "known_error": "On layered crystals in our tests, it missed measured formation enthalpies by 0.08 eV per atom and volumes by 1.9% on average. Its competing phases and elements may have used any of our builds. Put on one zero, their energies agreed within 0.13 meV per atom in nine of ten, but about one magnetic run in fifty ended in another state."}, "notes": ["A learned potential took the relaxation's first steps, and DFT finished it. No distortion of lower symmetry was looked for, except any that an order of spins or orbitals brings, so the crystal may be unstable against one.", "The hull is built from a list of measured and predicted phases of these elements, in the same method. Most of those were relaxed by a learned potential and then loosely by DFT, which in a few left the potential's cell as it was.", "The formation energy is relative to bcc Na, fcc Ce and solid Br₂.", "r²SCAN leaves the 4f electron of trivalent Ce at the Fermi level, which can make an insulator a metal. A partly filled 4f shell has several states in r²SCAN, and a calculation can end in one that is up to 0.1 eV per atom above the lowest.", "The gap of a halide in r²SCAN+rVV10 is typically 25 to 35% too narrow, by our tests."], "caution": "Some of these results are doubtful; see the notes after them.", "structure": {"cell": {"a": 7.258, "c": 18.736}, "sites": [["Na", "6c", 0, 0, 0.33], ["Ce", "3a", 0, 0, 0], ["Br", "18f", -0.007, 0.3132, 0.9155]], "relaxed_in": "r²SCAN+rVV10", "before_relaxation": {"source": "a calculated one, made by putting other elements into a structure from the Materials Project or the Crystallography Open Database and relaxing it with the learned potential PET-OMat", "space_group": "R-3", "cell": {"a": 7.441, "c": 20.601}, "sites": [["Na", "6c", 0, 0, 0.3337], ["Ce", "3a", 0, 0, 0], ["Br", "18f", 0.0001, 0.3113, 0.9229]]}}, "values": {"formation_energy_eV_per_atom": -1.774, "energy_above_hull_meV_per_atom": 1, "cohesive_energy_eV_per_atom": 3.5, "band_gap_eV": 1.51, "gap_is_direct": true, "least_direct_gap_eV": 1.51, "density_g_per_cm3": 3.88, "volume_Å3_per_atom": 31.66, "magnetic_order": "none", "dimensions_of_bonding": 2, "is_polar": false, "nearest_neighbours_Å": {"Ce–Br": 2.79, "Na–Br": 2.94}, "neighbours": {"Na": "6 Br (3 at 2.94 and 3 at 2.95 Å) [NaBr₆ octahedron, angles 83 to 96°]", "Ce": "6 Br at 2.79 Å [CeBr₆ octahedron]", "Br": "1 Ce at 2.79 Å and 2 Na at 2.94 and 2.95 Å"}, "lowest_mixture_of_other_formulas": [{"formula": "CeBr4", "space_group": "I4_1/a", "share_of_atoms": 0.556, "formation_energy_eV_per_atom": -1.754, "structure_is_by_analogy": true}, {"formula": "NaBr", "space_group": "Fm-3m", "share_of_atoms": 0.444, "formation_energy_eV_per_atom": -1.8, "structure_is_from": "the Materials Project"}], "energy_above_that_mixture_meV_per_atom": 1}, "notes_on_the_results": {"notes": ["Through its 6 Br, Na shares edges with 3 Na and 3 Ce. Through its 6 Br, Ce shares edges with 6 Na.", "The strongest bonds, judged by their lengths, form layers, and the shortest contact between those is Br–Br at 3.90 Å.", "Another structure of this formula, one built by analogy with a form of Li₂UBr₆, in space group P-31c, is level with the crystal, and has nearly the same volume.", "No moments survive from a start with parallel spins.", "The band gap is direct, at Γ. The conduction bands are as low at the zone-boundary point k = (0.5, 0, 0.5), to within 0.01 eV. Here k is in the reciprocal axes of the conventional cell.", "Its Ce comes out tetravalent, with no moment, which is doubtful in a compound without N, O, F or Cl: in our tests Ce was trivalent in all 30 such compounds that had a gap and a measured structure, though most of their formulas ask for that. So the real crystal, if it exists, may have moments on Ce, and then a narrower gap or none, whatever the method's usual error."]}, "run_times": {"relaxation_and_ground_state": ["r²SCAN+rVV10 single point (9 atoms, 3×3×3 k-mesh, spin-polarised): 16 s on 4 vCPUs (Intel Xeon).", "r²SCAN+rVV10 relaxation (9 atoms, 3×3×3 k-mesh, 7 steps): 8 s on 4 vCPUs (AMD EPYC).", "r²SCAN+rVV10 relaxation, 2 runs (9 atoms, 2 steps): 3 s (50 k-points) and 10 s (5×5×5 k-mesh) on 16 vCPUs.", "r²SCAN+rVV10 single point with band energies, 2 runs (9 atoms, 50 k-points): 15 s (bands at 11 k-points) and 20 s (bands at 40 k-points) on 4 vCPUs (Intel Xeon).", "Together these used 7.4 vCPU-minutes."]}}